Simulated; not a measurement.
{"formula": "Rb2Po5", "space_group": "C2/m", "property": "electric field gradients and quadrupole couplings", "method": {"name": "r²SCAN+rVV10", "program": "dft", "known_error": "In our tests on 74 crystals, 83 quadrupole couplings of various elements lay typically 10% from the measured ones, and within 25% four times in five, though small ones can be far off."}, "notes": ["The gradients are for atoms at rest. Vzz is the tensor's principal value of largest size. A coupling is the size of eQVzz/h, for the isotope's tabulated quadrupole moment Q (Stone, IAEA, INDC(NDS)-0833, 2021). A site's number counts its element's sites in the structure's order.", "Spin–orbit coupling is left out, which can move the gradients at and beside Po. In our tests it moved some heavy elements' by next to nothing, and Bi's in Bi₂Se₃ by over half.", "We haven't compared a gradient at Po1 and Po2 with measurement, so the known error doesn't cover it.", "The remaining notes are on the crystal's structure and ground state.", "Nearly all the compounds of Po from which the hull is built are copies of like elements' compounds, so a missing competing phase is likelier than usual."], "caution": "Some of these results are doubtful; see the notes after them.", "structure": {"cell": {"a": 11.728, "b": 9.295, "c": 6.135, "beta": 118.35}, "sites": [["Rb", "4i", 0.3098, 0, 0.6356], ["Po", "2a", 0, 0, 0], ["Po", "8j", 0.0989, 0.2505, 0.7775]], "relaxed_in": "r²SCAN+rVV10", "starting_structure": "a guess, made by putting other elements into another crystal's structure, with its cell estimated from like compounds, by learned potentials and a fit to DFT's volumes"}, "values": {"sites": {"Rb": {"Vzz_1e21_V_per_m2": -1.64, "asymmetry": 0.09, "Vzz_axis": "along a", "isotope": "87Rb", "quadrupole_coupling_size_MHz": 5.28, "highest_NQR_line_MHz": 2.65}, "Po1": {"Vzz_1e21_V_per_m2": -195, "asymmetry": 0.02}, "Po2": {"Vzz_1e21_V_per_m2": -119, "asymmetry": 0.97}}}, "ground_state": {"method": "r²SCAN+rVV10", "program": "dft", "energy_above_hull_meV_per_atom": 1, "magnetic_order": "none"}, "notes_on_the_results": {"notes": ["At Po1 and Po2, a coarser mesh of k-points may change the gradient by up to a quarter, or by 0.04 × 10²¹ V/m² where it is small.", "Where the asymmetry is near 1, Vzz's sign and axis say little.", "The remaining notes are on the crystal's structure and ground state.", "The ground state's bands, in r²SCAN+rVV10, touch or overlap only slightly, and that functional can close a real gap."]}, "run_times": {"this_property": ["r²SCAN+rVV10 single point with electric field gradients, 2 runs (7 atoms): 26 s (726 k-points) and 32 s (1,440 k-points) on 16 vCPUs (AMD EPYC)."]}}